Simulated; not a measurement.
{"formula": "Nb4Fe2N", "space_group": "Fd-3m", "property": "magnetic moments under pressure", "method": {"name": "r²SCAN, from cells of slightly less and more volume with the shape and atoms relaxed, at 0 K", "program": "dft", "known_error": "In our tests of r²SCAN on three strongly magnetic metals, the net moment's fall with pressure was within 12% of the measured one in two of them, but three times too small in YFe₂, and in 29 crystals whose d ln m/d ln V was 1 or more, another meta-GGA found no magnetic order in half, and typically differed by a factor of two in the rest."}, "notes": ["The remaining notes are on the crystal's structure and ground state.", "r²SCAN can give a metal moments that are too large, or that the real one lacks, and can choose the wrong order."], "structure": {"origin_choice": 2, "cell": {"a": 11.687}, "sites": [["Nb", "16c", 0, 0, 0], ["Nb", "48f", 0.4403, 0.125, 0.125], ["Fe", "32e", 0.2065, 0.2065, 0.2065], ["N", "16d", 0.5, 0.5, 0.5]], "relaxed_in": "r²SCAN", "starting_structure": "a calculated one from the Materials Project"}, "values": {"log_moment_slope_with_log_volume": 1.29, "hydrostatic_bulk_modulus_GPa": 209}, "ground_state": {"method": "r²SCAN", "program": "dft", "energy_above_hull_meV_per_atom": 0, "magnetic_order": "ferromagnetic"}, "notes_on_the_results": {"notes": ["With 2% less and more volume (steps of 0.02 in ln V), and the shape and atoms relaxed, in the same magnetic order, the pressure changes by +4.36 and −4.02 GPa, which is a bulk modulus of 209 GPa.", "The integral of the spin density's size, which is 0.90 μB per atom, changes by −2.61% when squeezed and by +2.54% when stretched, so d ln m/d ln V is 1.29. The net moment changes by −0.050 and +0.036 μB per formula unit."]}, "run_times": {"this_property": ["r²SCAN relaxation in a fixed cell, 3 runs (28 atoms, 6×6×6 k-mesh, spin-polarised): from 29 s (2 steps) to 50 s (3 steps) on 16 vCPUs (AMD EPYC), summing to 2.0 min."]}}